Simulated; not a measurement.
{"formula": "C6H2ClLi2N9", "space_group": "P1", "property": "band gap", "method": {"name": "HSE06, without phonons or spin–orbit coupling, but for the values that name the coupling", "program": "dft", "known_error": "In our tests on 150 semiconductors to which it gave 1 to 4 eV, HSE06 missed the measured gap by 0.3 eV on average, and was up to about 1 eV too narrow in ionic ones."}, "notes": ["HSE06's band edges were sought on its k-mesh, at points where the ground state's bands lie at or near their edges, and where its own levels pointed to a narrower gap. So a place that symmetry doesn't fix is usually taken from those bands, and is only rough.", "Coordinates of k are in the reciprocal axes of the conventional cell."], "values": {"band_gap_eV": 3.83, "gap_type": "indirect, but nearly direct", "valence_top_at": "near k = (0.02, 0.17, −0.25)", "conduction_bottom_at": "near k = (0, 0.33, −0.33)", "least_direct_gap_eV": 3.85, "least_direct_gap_at": "near k = (0.01, −0.26, 0.29)", "band_gap_with_spin_orbit_eV": 3.83}, "structure": {"cell": {"a": 6.6, "b": 8.559, "c": 8.559, "alpha": 60.34, "beta": 86.47, "gamma": 88.46}, "sites": [["Li", "1a", 0, 0, 0], ["Li", "1a", -0.0153, 0.1014, 0.356], ["Li", "1a", 0.4848, 0.8412, 0.25], ["Li", "1a", 0.4982, 0.304, 0.1289], ["C", "1a", 0.4645, 0.4294, 0.5953], ["C", "1a", 0.4634, 0.5969, 0.7672], ["C", "1a", 0.4681, 0.2296, 0.5004], ["C", "1a", 0.4683, 0.8907, 0.6732], ["C", "1a", 0.4761, 0.5291, 0.2944], ["C", "1a", 0.4756, 0.6962, 0.9707], ["C", "1a", 0.9678, 0.5643, 0.4821], ["C", "1a", 0.9653, 0.7361, 0.6498], ["C", "1a", 0.973, 0.4697, 0.2824], ["C", "1a", 0.9738, 0.6434, 0.943], ["C", "1a", 0.9749, 0.2662, 0.5845], ["C", "1a", 0.9742, 0.9427, 0.7435], ["N", "1a", 0.4619, 0.2551, 0.6399], ["N", "1a", 0.4573, 0.4491, 0.7449], ["N", "1a", 0.4646, 0.0594, 0.5238], ["N", "1a", 0.462, 0.761, 0.6265], ["N", "1a", 0.472, 0.5688, 0.431], ["N", "1a", 0.4761, 0.3589, 0.3247], ["N", "1a", 0.4703, 0.5547, 0.9408], ["N", "1a", 0.4761, 0.8694, 0.8352], ["N", "1a", 0.4802, 0.6804, 0.1344], ["N", "1a", 0.9608, 0.7134, 0.5027], ["N", "1a", 0.9693, 0.6107, 0.3061], ["N", "1a", 0.9676, 0.5971, 0.814], ["N", "1a", 0.9719, 0.4024, 0.6222], ["N", "1a", 0.967, 0.9109, 0.6048], ["N", "1a", 0.9742, 0.4929, 0.1113], ["N", "1a", 0.9791, 0.8074, 0.9188], ["N", "1a", 0.9787, 0.1037, 0.7323], ["N", "1a", 0.9748, 0.2956, 0.413], ["H", "1a", 0.4406, 0.328, 0.8585], ["H", "1a", 0.4613, 0.053, 0.409], ["H", "1a", 0.9455, 0.8279, 0.3841], ["H", "1a", 0.9762, 0.3797, 0.1014], ["Cl", "1a", 0.2447, 0.092, 0.1549], ["Cl", "1a", 0.7444, 0.0771, 0.1712]], "relaxed_in": "r²SCAN+rVV10", "starting_structure": "a calculated one from the Materials Project"}, "ground_state": {"method": "r²SCAN+rVV10", "program": "dft", "energy_above_hull_meV_per_atom": 42, "band_gap_eV": 3.1, "magnetic_order": "none"}, "notes_on_the_results": {"notes": ["At their nearest, the two edges' k-points lie 0.18 Å⁻¹ apart.", "Spin–orbit coupling doesn't change the gap in r²SCAN on this structure, and so is taken not to change HSE06's."]}, "run_times": {"this_property": ["HSE06 single point with band energies (40 atoms, 18 k-points, bands at 9 k-points): 57 s on 16 vCPUs (AMD EPYC).", "r²SCAN single point, 2 runs (40 atoms): 13 s (36 k-points) and 17 s (120 k-points) on 16 vCPUs.", "r²SCAN single point with band energies, 3 runs (40 atoms, 36 k-points): from 12 s (bands at 30 k-points) to 23 s (bands at 116 k-points) on 16 vCPUs (AMD EPYC), summing to 49 s.", "r²SCAN+SOC single point with band energies (40 atoms, 36 k-points, with a search for the band edges over many further k-points): 2.3 min on 16 vCPUs (Intel Xeon).", "Together these used 73 vCPU-minutes.", "Of these, the runs added for a study of the band edges with spin–orbit coupling (methods run: r²SCAN, r²SCAN+SOC) used 58 vCPU-minutes.", "A calculation may also rest on runs that weren't added for it."]}}